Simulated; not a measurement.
{"formula": "Ag2GeTe3", "space_group": "Cmc2_1", "property": "infrared spectrum", "method": {"name": "r²SCAN+rVV10, from the harmonic vibrations at Γ and the Born charges, with the response to a field in r²SCAN", "program": "dft", "known_error": "In our tests of r²SCAN on 200 measured infrared and Raman lines of 41 crystals, half of the frequencies were within 1.6% and nine in ten within 7%, soft ones worst, but no intensity was compared with a measurement."}, "notes": ["By symmetry, the optical modes are 8A2, seen in Raman spectra alone; and 9A1 + 7B1 + 9B2, seen in both Raman and infrared spectra.", "Only a few kinds of bond are examined in naming a mode's motion, so it may also stretch others.", "The lines are at their harmonic, transverse frequencies. Stability away from Γ wasn't calculated. Intensities are areas, averaged over directions and for a mole of the formula as it's written. A relative one has the largest as 100, and is null where symmetry forbids the line. Brackets give the direction of the field that is absorbed. Only the main shares of the kinetic energy are given.", "The remaining notes are on the crystal's structure and ground state.", "The ground state's two gaps alone don't show whether spin–orbit coupling has inverted the bands.", "r²SCAN+rVV10 puts Cu's and Ag's filled d levels too high, so such a compound's gap is typically 0.6 to 1.1 eV too narrow, and can close.", "With spin–orbit coupling a gap in r²SCAN+rVV10 is usually too narrow, unless the bands are inverted, so it needn't be nearer the real one than the gap without."], "caution": "Some of these results are doubtful; see the notes after them.", "values": {"infrared_active_lines": 25, "strongest_line_cm-1": 182, "its_intensity_km_per_mol": 172, "total_intensity_km_per_mol": 577, "highest_polar_longitudinal_frequency_cm-1": 240, "lines": [{"frequency_cm-1": 19, "symmetry": "A2", "relative_intensity": null, "raman_active": true, "kinetic_energy": "Ag 50%, Te 46%"}, {"frequency_cm-1": 24, "symmetry": "A1 (∥ c)", "relative_intensity": 0, "raman_active": true, "kinetic_energy": "Te 48%, Ag 47%"}, {"frequency_cm-1": 28, "symmetry": "A2", "relative_intensity": null, "raman_active": true, "kinetic_energy": "Ag 61%, Te 39%"}, {"frequency_cm-1": 29, "symmetry": "B1 (∥ a)", "relative_intensity": 0, "raman_active": true, "kinetic_energy": "Ag 60%, Te 39%"}, {"frequency_cm-1": 45, "symmetry": "A1 (∥ c)", "relative_intensity": 0, "raman_active": true, "kinetic_energy": "Ag 59%, Te 32%"}, {"frequency_cm-1": 46, "symmetry": "B2 (∥ b)", "relative_intensity": 0, "raman_active": true, "kinetic_energy": "Ag 58%, Te 37%"}, {"frequency_cm-1": 46, "symmetry": "B1 (∥ a)", "relative_intensity": 0, "raman_active": true, "kinetic_energy": "Ag 51%, Te 38%"}, {"frequency_cm-1": 53, "symmetry": "A2", "relative_intensity": null, "raman_active": true, "kinetic_energy": "Te 47%, Ag 38%, Ge 16%"}, {"frequency_cm-1": 57, "symmetry": "B2 (∥ b)", "relative_intensity": 0, "raman_active": true, "kinetic_energy": "Ag 43%, Te 42%"}, {"frequency_cm-1": 67, "symmetry": "A1 (∥ c)", "relative_intensity": 0, "raman_active": true, "kinetic_energy": "Te 52%, Ge 27%, Ag 21%"}, {"frequency_cm-1": 93, "symmetry": "B1 (∥ a)", "relative_intensity": 3, "raman_active": true, "kinetic_energy": "Ag 51%, Te 44%"}, {"frequency_cm-1": 97, "symmetry": "A2", "relative_intensity": null, "raman_active": true, "kinetic_energy": "Te 63%, Ag 30%"}, {"frequency_cm-1": 98, "symmetry": "B2 (∥ b)", "relative_intensity": 3, "raman_active": true, "kinetic_energy": "Ag 77%, Te 18%"}, {"frequency_cm-1": 105, "symmetry": "A1 (∥ c)", "relative_intensity": 0, "raman_active": true, "kinetic_energy": "Ag 63%, Te 25%"}, {"frequency_cm-1": 112, "symmetry": "B2 (∥ b)", "relative_intensity": 0, "raman_active": true, "kinetic_energy": "Te 63%, Ag 21%, Ge 16%"}, {"frequency_cm-1": 113, "symmetry": "B1 (∥ a)", "relative_intensity": 4, "raman_active": true, "kinetic_energy": "Te 69%, Ag 30%"}, {"frequency_cm-1": 113, "symmetry": "A2", "relative_intensity": null, "raman_active": true, "kinetic_energy": "Te 55%, Ag 44%"}, {"frequency_cm-1": 129, "symmetry": "B2 (∥ b)", "relative_intensity": 0, "raman_active": true, "kinetic_energy": "Te 80%, Ag 19%"}, {"frequency_cm-1": 130, "symmetry": "A1 (∥ c)", "relative_intensity": 9, "raman_active": true, "kinetic_energy": "Te 85%"}, {"frequency_cm-1": 131, "symmetry": "A2", "relative_intensity": null, "raman_active": true, "kinetic_energy": "Te 61%, Ag 38%"}, {"frequency_cm-1": 134, "symmetry": "B1 (∥ a)", "relative_intensity": 13, "raman_active": true, "kinetic_energy": "Te 63%, Ag 35%"}, {"frequency_cm-1": 138, "symmetry": "B2 (∥ b)", "relative_intensity": 21, "raman_active": true, "kinetic_energy": "Te 71%, Ag 27%"}, {"frequency_cm-1": 139, "symmetry": "A1 (∥ c)", "relative_intensity": 30, "raman_active": true, "kinetic_energy": "Te 65%, Ag 32%"}, {"frequency_cm-1": 141, "symmetry": "A2", "relative_intensity": null, "raman_active": true, "kinetic_energy": "Te 61%, Ag 39%"}, {"frequency_cm-1": 142, "symmetry": "B1 (∥ a)", "relative_intensity": 0, "raman_active": true, "kinetic_energy": "Te 59%, Ag 40%"}, {"frequency_cm-1": 142, "symmetry": "A1 (∥ c)", "relative_intensity": 0, "raman_active": true, "kinetic_energy": "Te 65%, Ag 33%"}, {"frequency_cm-1": 144, "symmetry": "B2 (∥ b)", "relative_intensity": 0, "raman_active": true, "kinetic_energy": "Te 74%, Ag 23%"}, {"frequency_cm-1": 182, "symmetry": "A1 (∥ c)", "relative_intensity": 100, "raman_active": true, "kinetic_energy": "Ge 62%, Te 38%", "motion": "stretches Ge–Te"}, {"frequency_cm-1": 190, "symmetry": "B2 (∥ b)", "relative_intensity": 11, "raman_active": true, "kinetic_energy": "Ge 70%, Te 30%", "motion": "stretches Ge–Te"}, {"frequency_cm-1": 214, "symmetry": "A1 (∥ c)", "relative_intensity": 4, "raman_active": true, "kinetic_energy": "Ge 67%, Te 33%", "motion": "stretches Ge–Te"}, {"frequency_cm-1": 215, "symmetry": "B2 (∥ b)", "relative_intensity": 68, "raman_active": true, "kinetic_energy": "Ge 72%, Te 28%", "motion": "stretches Ge–Te"}, {"frequency_cm-1": 235, "symmetry": "B1 (∥ a)", "relative_intensity": 66, "raman_active": true, "kinetic_energy": "Ge 70%, Te 30%", "motion": "stretches Ge–Te"}, {"frequency_cm-1": 237, "symmetry": "A2", "relative_intensity": null, "raman_active": true, "kinetic_energy": "Ge 72%, Te 28%", "motion": "stretches Ge–Te"}]}, "structure": {"cell": {"a": 13.237, "b": 7.665, "c": 7.277}, "sites": [["Ag", "8b", 0.1619, 0.1603, 0], ["Ge", "4a", 0, 0.3379, 0.4751], ["Te", "4a", 0, 0.3388, 0.8473], ["Te", "8b", 0.1621, 0.1807, 0.3775]], "relaxed_in": "r²SCAN+rVV10", "starting_structure": "a calculated one from the Alexandria database"}, "ground_state": {"method": "r²SCAN+rVV10", "program": "dft", "energy_above_hull_meV_per_atom": 19, "magnetic_order": "none"}, "notes_on_the_results": {"notes": ["The Born charges, as means over directions and each element's atoms, are 1.06 for Ag, 2.64 for Ge and −1.59 for Te. A line's dipole needn't follow from the mean Born charges, since their principal values run from −3.41 to −0.77 for Te.", "The lowest vibration at Γ, at 19 cm⁻¹, is too near zero to tell whether the crystal would distort.", "Spin–orbit coupling more than halves the gap in r²SCAN+rVV10, so these values, which leave it out, may be far off.", "The remaining notes are on the crystal's structure and ground state.", "Another structure of this formula, one from our own calculations in space group Cc, lies 6 meV per atom below the crystal."]}, "run_times": {"this_property": ["r²SCAN+rVV10 finite-difference Γ-point phonons with their ground state (12 atoms, 5×5×5 k-mesh): 5.6 min on 16 vCPUs (Intel Xeon).", "r²SCAN DFPT permittivity and Born charges with their ground state (12 atoms, 5×5×5 k-mesh, 539-point k-mesh for the density and further k-points of its own for the field's response): 2.7 min on 16 vCPUs (Intel Xeon).", "Together these used 2.2 vCPU-hours."]}}